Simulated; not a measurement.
{"formula": "C15H12BrClN2O3", "space_group": "Cc", "property": "orbital make-up of the electronic states", "method": {"name": "r²SCAN+rVV10, with Löwdin's projections of the states", "program": "our DFT code", "known_error": "In our tests on 61 crystals, our DFT code and VASP agreed within 0.05 eV on a centre and 1 point on a share nine times in ten, but another choice of orbitals often changes a share by 10 to 60% of itself, and typically moves a centre by 0.1 eV, or by 0.3 for an early metal's d and 0.7 for a metal's p."}, "notes": ["Our DFT code projects the states on free atoms' orbitals, made orthogonal by Löwdin's method, and our own script averages over energy, so counts and shares are approximate.", "A shell's centre is the mean energy of the middle 80% of its filled states, over all its element's atoms, and its marks are the means around their 10% and 90% points. Its count includes its share of the bonds, so a formally empty shell has one too.", "Energies are from the valence-band top, and states are counted down to −12 eV. A shell may have gaps between its marks, so its centre is a mean and needn't be a level. Weight in a distant band can pull a mark far out, and the centre too.", "The shares of the highest filled and the lowest empty state are means over any states that are degenerate with them. Those within 0.3 eV can differ, since a flatter band nearby can outweigh that state.", "The rest of the states lies in shells that aren't named, such as most elements' outer s, or in no orbital, as between the atoms.", "These states are calculated without spin–orbit coupling, which would split Br 4p.", "The remaining notes are on the crystal's structure and ground state.", "In a crystal of molecules, the gap in r²SCAN+rVV10 was typically 35 to 45% narrower than by G₀W₀ in our tests."], "caution": "Some of these results are doubtful; see the notes after them.", "values": {"filled_shells": {"C 2p": {"electrons_per_atom": 2.6, "centre_eV": -5.11, "lower_mark_eV": -9.4, "upper_mark_eV": -1.0}, "H 1s": {"electrons_per_atom": 0.6, "centre_eV": -6.07, "lower_mark_eV": -10.0, "upper_mark_eV": -3.0}, "O 2p": {"electrons_per_atom": 4.5, "centre_eV": -4.27, "lower_mark_eV": -8.3, "upper_mark_eV": -0.9}, "N 2p": {"electrons_per_atom": 3.3, "centre_eV": -5.47, "lower_mark_eV": -10.3, "upper_mark_eV": -0.9}, "Br 4p": {"electrons_per_atom": 5.0, "centre_eV": -2.63, "lower_mark_eV": -5.7, "upper_mark_eV": -1.1}, "Cl 3p": {"electrons_per_atom": 5.1, "centre_eV": -3.26, "lower_mark_eV": -6.5, "upper_mark_eV": -1.5}}, "shares_within_0.3_eV_of_the_valence_band_top_percent": {"C 2p": 59, "O 2p": 16, "N 2p": 11, "Cl 3p": 7, "Br 4p": 4, "H 1s": 1, "the rest": 1}, "shares_within_0.3_eV_of_the_conduction_band_bottom_percent": {"C 2p": 71, "N 2p": 14, "O 2p": 10, "Br 4p": 1, "the rest": 4}, "shares_of_the_highest_filled_state_percent": {"C 2p": 58, "Cl 3p": 14, "O 2p": 12, "Br 4p": 9, "N 2p": 4, "the rest": 1}, "shares_of_the_lowest_empty_state_percent": {"C 2p": 71, "N 2p": 13, "O 2p": 11, "Br 4p": 1, "the rest": 4}}, "structure": {"cell": {"a": 10.372, "b": 12.774, "c": 10.767, "beta": 94.54}, "sites": [["C", "4a", 0, 0.0215, 0], ["C", "4a", 0.0078, 0.1053, 0.0822], ["C", "4a", 0.0255, 0.2762, 0.2443], ["C", "4a", 0.1532, 0.358, 0.8009], ["C", "4a", 0.1624, 0.2692, 0.7284], ["C", "4a", 0.1955, 0.353, 0.9268], ["C", "4a", 0.2139, 0.1752, 0.7769], ["C", "4a", 0.2476, 0.2622, 0.9789], ["C", "4a", 0.257, 0.1725, 0.9052], ["C", "4a", 0.3059, 0.0767, 0.9627], ["C", "4a", 0.359, 0.1813, 0.3655], ["C", "4a", 0.4006, 0.3681, 0.3403], ["C", "4a", 0.4059, 0.2819, 0.4208], ["C", "4a", 0.4454, 0.4656, 0.3789], ["C", "4a", 0.4593, 0.297, 0.5444], ["H", "4a", 0.02, 0.3534, 0.2867], ["H", "4a", 0.0382, 0.0536, 0.5319], ["H", "4a", 0.0551, 0.0948, 0.1745], ["H", "4a", 0.1264, 0.2529, 0.2406], ["H", "4a", 0.1108, 0.429, 0.761], ["H", "4a", 0.2562, 0.0325, 0.7588], ["H", "4a", 0.2793, 0.2575, 0.0771], ["H", "4a", 0.3327, 0.0765, 0.0629], ["H", "4a", 0.3605, 0.3559, 0.2455], ["H", "4a", 0.3765, 0.1046, 0.5365], ["H", "4a", 0.437, 0.469, 0.8149], ["H", "4a", 0.4742, 0.2806, 0.7984], ["O", "4a", 0.2202, 0.0915, 0.7033], ["O", "4a", 0.3257, 0.1724, 0.2535], ["O", "4a", 0.4633, 0.2132, 0.6219], ["N", "4a", 0.3128, 0.0053, 0.3934], ["N", "4a", 0.3537, 0.0968, 0.4432], ["Br", "4a", 0.0955, 0.2719, 0.56], ["Cl", "4a", 0.1757, 0.4624, 0.0191]], "relaxed_in": "r²SCAN+rVV10", "starting_structure": "a measured one from the Crystallography Open Database"}, "ground_state": {"method": "r²SCAN+rVV10", "program": "our DFT code", "energy_above_hull_meV_per_atom": 323, "magnetic_order": "none"}, "notes_on_the_results": {"notes": ["What a shell has below the lowest energy that is counted, as in the 2s bands of N, O and F, is left out, so its count can be short. That limit may run through a band here, so the marks and centres of N 2p may depend on it.", "The remaining notes are on the crystal's structure and ground state.", "Its volume ends 7% smaller than in the measured structure from which it began. The calculation leaves out thermal and zero-point expansion."]}, "run_times": {"this_property": ["Our DFT code, r²SCAN+rVV10 single point with density of states (68 atoms, 3×3×3 k-mesh, 294-point k-mesh for the density of states): 7.7 min on 16 vCPUs (Intel Xeon)."]}}